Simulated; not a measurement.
{"formula": "TbSF", "space_group": "P4/nmm", "property": "point defect", "of": {"defect": "Mg on Tb's site"}, "method": {"name": "r²SCAN supercell at one k-point, searched from several starting structures in PBEsol, corrected for its size, and set against HSE06's band edges", "program": "VASP 6.6.1, with our DFT code for the band edges and the permittivity, and pydefect 0.10.1 for the correction", "known_error": "Twenty-four acceptors' levels were 0.26 eV from measured ones on average, and mostly too deep, and localised holes were up to 0.8 eV too deep; formation energies were 0.5 eV off for Schottky and Frenkel pairs, nearly all in halides, and a like calculation of neutral oxygen vacancies was 0.8 eV off."}, "notes": ["Charges from +1 to −1 were calculated, in a supercell of 48 atoms whose images lie 10.2 Å apart. There, at one mean-value k-point, away from Γ, VASP relaxed eight defect structures with PBEsol, and then, with r²SCAN, the best at each charge that the defect held. A relaxation stops, often at its first step in the second functional, once it is predicted to gain under 4 meV more in the first or 8 meV in the second, and that gain is counted. One that runs out of steps may have up to 50 meV left. The size correction (after Kumagai and Oba) uses a static permittivity of 13.9 to 15.7 by axis.", "Aligned by the mean electrostatic potential, HSE06's valence-band top lies 0.36 eV below r²SCAN's, and its conduction-band bottom 0.11 eV above r²SCAN's, whose gap is 1.70 eV with the supercell's settings. The 4f electrons of Tb are held in the core, so any band edge, level or trapping that they would bring is left out. Unless it is said below, a deep level stays put while those edges move, so its depth changes by that edge's shift.", "The competing phases have Tb only as trivalent, so a real phase with another valence could raise the defect's least cost.", "A real Tb ion may take a hole itself, and turn tetravalent, so a state or level that has holes on other atoms may not be real.", "F₂ is taken as no richer than at 1000 K and 1 bar, and all else is at 0 K.", "Only the nearest neighbours are listed, so longer bonds may be left out.", "The remaining notes are on the crystal's structure and ground state.", "Tb is calculated as trivalent, with its 4f electrons held in the core, so their moment and levels are left out. Its PAW file is pslibrary's, regenerated with an added f projector that was set by agreement with VASP.", "Tb's filled 4f level can really lie above the anions' bands, and narrow the gap greatly.", "The gap in r²SCAN is typically 20 to 30% too narrow, by our tests."], "caution": "Some of these results are doubtful; see the notes after them.", "values": {"host_band_gap_eV": 2.17, "stable_charges": [0, -1], "further_charges_may_be_stable": true, "transition_levels": [{"charges": "0/-1", "above_valence_band_eV": 0.45, "below_conduction_band_eV": 1.73, "kind": "hole localised at the defect"}], "formation_energy_with_fermi_level_at_valence_band_top_eV": {"0": 1.87, "-1": 2.32}, "formation_energy_with_fermi_level_in_mid_gap_eV": 1.23, "growth_for_these_energies": {"favours_the_defect": "most", "chemical_potentials_from_elements_at_0_K_eV": {"Mg": -3.35, "Tb": -6.08}, "in_equilibrium_with": ["elemental S", "solid MgF₂ from the Materials Project", "solid MgS from the Materials Project"]}, "unpaired_electrons_outside_4f_shells": {"0": 1, "-1": 0}, "capture_of_a_carrier": {"charge_before": 0, "captures": "electron", "zero_phonon_line_eV": 1.73, "relaxation_energy_eV": 0.78, "mean_phonon_energy_meV": 25, "huang_rhys_factor": 31.5, "classical_barrier_to_nonradiative_capture_eV": 0.29, "emission_peak_if_radiative_eV": 0.95, "emission_width_at_300_K_eV": 0.49}}, "structure": {"origin_choice": 2, "cell": {"a": 3.791, "c": 6.813}, "sites": [["Tb", "2c", 0.25, 0.25, 0.2265], ["S", "2c", 0.25, 0.25, 0.6459], ["F", "2a", 0.75, 0.25, 0]], "relaxed_in": "r²SCAN", "starting_structure": "a measured one from the Crystallography Open Database"}, "ground_state": {"method": "r²SCAN", "program": "our DFT code", "energy_above_hull_meV_per_atom": 0, "magnetic_order_without_4f_moments": "none"}, "notes_on_the_results": {"notes": ["At the level (0/−1) the hole is localised on a single S (one with 1 Mg and 4 Tb neighbours). Its energy is taken from the orbital that it empties, in the distorted cell with that orbital filled, since r²SCAN would spread it out, and moves with the valence-band top from r²SCAN to HSE06. It isn't known whether the defect can turn positive, since no starting structure put a second hole into the first one's distortion.", "At a charge of −1, it has 5 S at 2.44 to 2.65 Å and 4 F at 2.95 Å, where Tb had 4 F at 2.44 Å and 5 S at 2.82 to 2.86 Å, and lies 0.5 Å off the site. At a charge of 0 the defect has the localised hole. 55% of its orbital is on one S, with 14% in all on two more S nearby. The first S's bond to Mg, of 2.44 Å, lengthens by 1.04 Å, and its 4 bonds to Tb, of 2.80 Å, lengthen by 0.03 Å.", "At a charge of 0 the defect can capture an electron from the conduction-band bottom, which frees 1.73 eV. The atoms then move, by 5.7 amu^½ Å in mass-weighted distance, and give 0.78 eV to phonons, so the emission peaks at 0.95 eV. Of that relaxation, 0.25 eV is the correction for the cell's size, mostly for the ions' polarisation beyond it. The motion and its forces are only those within the cell. By the forces that set off that motion, the phonons' mean energy is 25 meV, and so the Huang–Rhys factor is 32. That makes the band 0.33 eV wide at half its height in the cold, and 0.49 eV at 300 K. The two states' parabolas cross 0.29 eV up, which is the classical barrier to capture without light. Any error in HSE06's gap passes into these energies. Stiff modes rule the phonons' mean energy, so the Huang–Rhys factor is a lower bound. In our tests in GaN, this method's emission peaks were 0.15 to 0.9 eV too low."]}, "run_times": {"this_property": ["Our DFT code, r²SCAN single point (6 atoms, 100 k-points): 4 s on 4 vCPUs (AMD EPYC).", "Our DFT code, HSE06 single point (6 atoms, 108 k-points): 9 s on 16 vCPUs (AMD EPYC).", "Our DFT code, r²SCAN single point with band energies (6 atoms, 216 k-points, bands at 4 k-points): 4 s on 4 vCPUs (AMD EPYC).", "Our DFT code, r²SCAN DFPT Γ-point phonons, permittivity and Born charges with their ground state (6 atoms, 150 k-points, 600-point k-mesh for the field's response in a reduced basis, 1,568-point k-mesh for the sum of the electric susceptibility): 98 s on 4 vCPUs (AMD EPYC).", "pydefect, finite-size charge corrections, 14 runs: 2 to 4 s each on 4 vCPUs, summing to 39 s.", "Its runs, timed or not, include those on the perfect crystal, and any on an element, but not those behind its hull of competing phases."]}}